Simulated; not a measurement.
{"formula": "Li2SnSe3", "space_group": "Cc", "property": "point defect", "of": {"defect": "interstitial H"}, "method": {"name": "DD-RSH-CAM supercell at one k-point, with the atoms held where r²SCAN+rVV10 left them after a search in PBEsol, and corrected for its size", "program": "VASP 6.6.1, with our DFT code for the band gap and the permittivities, and pydefect 0.10.1 for the correction"}, "notes": ["Charges from +1 to −3 were calculated, in a supercell of 48 atoms whose images lie 10.6 Å apart. There, at one mean-value k-point, away from Γ, VASP relaxed 17 defect structures with PBEsol, and then, with r²SCAN+rVV10, the best at each charge that the defect held. A relaxation stops, often at its first step in the second functional, once it is predicted to gain under 4 meV more in the first or 8 meV in the second, and that gain is counted. One that runs out of steps may have up to 50 meV left. The size correction (after Kumagai and Oba) uses a static permittivity of 7.1 to 9.6 by axis.", "Only its likeliest places were calculated, so a lower one may have been missed. Only the nearest neighbours are listed, so longer bonds may be left out.", "The remaining notes are on the crystal's structure and ground state.", "The gap in r²SCAN+rVV10 is typically 20 to 30% too narrow, by our tests."], "caution": "Some of these results are doubtful; see the notes after them.", "values": {"host_band_gap_eV": 2.88, "stable_charges": [1, -1], "transition_levels": [{"charges": "+1/-1", "above_valence_band_eV": 2.16, "below_conduction_band_eV": 0.72}]}, "structure": {"cell": {"a": 12.522, "b": 7.21, "c": 7.826, "beta": 120.98}, "sites": [["Li", "4a", 0, 0.0658, 0], ["Li", "4a", 0.1739, 0.4123, 0.5264], ["Sn", "4a", 0.3172, 0.0852, -0.0068], ["Se", "4a", 0.1235, 0.0972, 0.3746], ["Se", "4a", 0.2921, 0.4174, 0.897], ["Se", "4a", 0.4575, 0.0797, 0.3828]], "relaxed_in": "r²SCAN+rVV10", "starting_structure": "a measured one from the Crystallography Open Database"}, "ground_state": {"method": "r²SCAN+rVV10", "program": "our DFT code", "energy_above_hull_meV_per_atom": 0, "magnetic_order": "none"}, "notes_on_the_results": {"notes": ["VASP then ran DD-RSH-CAM on five of the defect's structures and on the perfect cell, with the atoms held. Those are the states that were stable in r²SCAN or might become so, and the hybrid hasn't tested any other charge. The valence-band top is the perfect cell's highest level, moved by r²SCAN's step from its k-point to the true top, and the gap of 2.9 eV is DD-RSH-CAM's by our DFT code. These values leave out spin–orbit coupling, which narrows the ground state's gap by 0.07 eV. DD-RSH-CAM's share of exact exchange falls from 100% at short range to 19% at long range, which is the inverse of the crystal's electronic permittivity, and is half way between at 0.4 Å.", "As the Fermi level rises through the gap, the defect's charge goes from +1 to −1. (+1/−1) lies 2.16 eV above the valence-band top and 0.72 eV below the conduction-band bottom. It takes more than one electron at once (negative U), and there the charge 0 lies 0.11 eV higher.", "Counting from the valence-band top, the study from r²SCAN+rVV10's energies, in HSE06's gap of 2.2 eV, has (+1/0) at 1.55 eV; (0/−1) at 1.71 eV. That puts (+1/0) 0.66 eV and (0/−1) 0.50 eV below HSE06's conduction-band bottom. That study's energy at a charge of 0 isn't plain r²SCAN's, whose self-interaction tends to spread a carrier. The trapped electron's energy is taken from its orbital, as calculated in the same structure without that carrier. Not all of that study's levels are settled.", "At a charge of +1, it has 1 Se at 1.52 Å, and one Li atom has moved 1.2 Å away from it. At a charge of −1, it has 1 Se at 1.51 Å, and one Se atom has moved 0.8 Å towards it.", "With self-interaction taken out, the study in r²SCAN traps an electron 0.66 eV from the conduction-band bottom, at a charge of 0. Methods can differ by half an eV or more on such a carrier, even on one structure.", "At a charge of −1 at least one starting structure didn't settle, or rearranged the whole cell, and is left out."], "on_the_method": {"known_error": "This sort of defect wasn't checked systematically, but donors' levels deeper than 0.1 eV were 0.4 eV from measured ones on average, and anion vacancies' 0.2 eV."}}, "run_times": {"this_property": ["Our DFT code, r²SCAN DFPT permittivity and Born charges with their ground state (12 atoms, 48 k-points, further k-points of its own for the field's response): 75 s on 16 vCPUs (AMD EPYC).", "Our DFT code, RPA@r²SCAN dielectric matrix at one q-point with its ground state (12 atoms, 3 k-points, 1,264 empty bands, 150 eV screening cutoff): 51 s on 16 vCPUs (AMD EPYC).", "Our DFT code, DD-RSH-CAM single point (12 atoms, 36 k-points): 62 s on 16 vCPUs (AMD EPYC).", "Our DFT code, r²SCAN single point, 2 runs (12 atoms): 12 s (36 k-points) and 18 s (5×5×5 k-mesh) on 4 vCPUs (AMD EPYC 9R45).", "Our DFT code, r²SCAN single point with band energies, 3 runs (12 atoms): from 23 s (36 k-points, bands at 5 k-points) to 43 s (36 k-points, bands at 75 k-points) on 4 vCPUs (Intel Xeon), summing to 99 s.", "Our DFT code, HSE06 single point (12 atoms, 36 k-points): 84 s on 16 vCPUs (Intel Xeon).", "Our DFT code, r²SCAN DFPT Γ-point phonons, permittivity and Born charges with their ground state (12 atoms, 48 k-points, further k-points of its own for the field's response): 95 s on 16 vCPUs (AMD EPYC).", "pydefect, finite-size charge corrections, 30 runs: 1 to 2 s each on 4 vCPUs (AMD EPYC), summing to 43 s.", "Its runs, timed or not, include those on the perfect crystal, and the semilocal search for the defect's structures."]}}